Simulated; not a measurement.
{"formula": "Na2NpO4", "space_group": "Pbam", "property": "relaxed structure and formation energy", "method": {"name": "r²SCAN+U (U = 1 eV on Np)", "program": "dft", "known_error": "On 18 oxides and halides of Np and Pu in our tests, each left out of the fit of its elements' energies, it missed measured formation enthalpies by 0.04 eV per atom on average, but, partly against estimated enthalpies, it put some halides 0.05 to 0.27 too low."}, "notes": ["A learned potential took the relaxation's first steps, and DFT finished it. No distortion of lower symmetry was looked for, except any that an order of spins or orbitals brings, so the crystal may be unstable against one.", "The values with spin–orbit coupling rest on a further run, with no atom moved and the spins started along c. All the others leave it out.", "The hull is built from a list of measured and predicted phases of these elements, in the same method. Most of those were relaxed by a learned potential and then loosely by DFT, which in a few left the potential's cell as it was.", "The energies of the metals with a U, and of O₂, F₂ and Cl₂, each have a shift that is fitted to measured formation enthalpies.", "A label such as O1 counts that element's sites, in the structure's order.", "The formation energy is relative to bcc Na, Np's fitted energy and O₂'s fitted energy.", "The moments on neptunium are the spins alone, without the orbital moment, which opposes the spin and is usually as large or larger. The real moments on neptunium, and their order, may be quite different, or they may vanish.", "Neptunium has no stable isotope, so this crystal is radioactive.", "Its gap is called direct or indirect in the zone of the magnetic cell, which is twice as large as the crystal's primitive cell and folds its bands.", "The formation energy isn't corrected for spin–orbit coupling.", "In our tests on NpO₂ and PuO₂, the gap in r²SCAN+U was 0.9 to 1.4 eV too narrow (against the measured gaps in McCleskey et al., J. Appl. Phys. 113, 013515, 2013).", "With spin–orbit coupling a gap in r²SCAN+U is usually too narrow, so it needn't be nearer the real one than the gap without.", "r²SCAN+U can choose the wrong magnetic order, or give one to a crystal that really has none."], "caution": "Some of these results are doubtful; see the notes after them.", "structure": {"cell": {"a": 5.697, "b": 9.621, "c": 3.476}, "sites": [["Na", "4g", 0.062, 0.3172, 0], ["Np", "2b", 0, 0, 0.5], ["O", "4g", 0.2126, 0.0541, 0], ["O", "4h", 0.1393, 0.8217, 0.5]], "relaxed_in": "r²SCAN+U (U = 1 eV on Np)", "before_relaxation": {"source": "a calculated one from the Open Quantum Materials Database", "space_group": "Pbam", "cell": {"a": 5.683, "b": 9.603, "c": 3.499}, "sites": [["Na", "4g", 0.0622, 0.318, 0], ["Np", "2b", 0, 0, 0.5], ["O", "4g", 0.2168, 0.0553, 0], ["O", "4h", 0.1413, 0.8209, 0.5]]}}, "values": {"formation_energy_eV_per_atom": -2.628, "energy_above_hull_meV_per_atom": 0, "band_gap_eV": 2.06, "gap_is_direct": true, "least_direct_gap_eV": 2.06, "density_g_per_cm3": 6.05, "volume_Å3_per_atom": 13.61, "magnetic_order": "antiferromagnetic", "kind_of_order_is_decided_in_this_method": true, "net_moment_μB_per_formula_unit": 0.0, "band_gap_with_spin_orbit_eV": 1.69, "dimensions_of_bonding": 3, "is_polar": false, "nearest_neighbours_Å": {"Np–O": 1.89, "Na–O": 2.34}, "neighbours": {"Na": "7 O at 2.34 to 2.67 Å", "Np": "6 O (2 at 1.89 and 4 at 2.18 Å, the nearest two 180° apart) [NpO₆ octahedron, uneven bonds, angles 74 to 106°]", "O1": "2 Np at 2.18 Å and 3 Na (1 at 2.34, 1 at 2.62 and 1 at 2.67 Å)", "O2": "1 Np at 1.89 Å and 4 Na (2 at 2.43 and 2 at 2.47 Å)"}, "shortest_distances_of_other_pairs_Å": {"Na–Na": 3.13, "Np–Np": 3.48, "Na–Np": 3.51}, "lowest_mixture_of_other_formulas": [{"formula": "Na2Np2O7", "space_group": "C2/m", "share_of_atoms": 0.524, "formation_energy_eV_per_atom": -2.768, "structure_is_by_analogy": true}, {"formula": "Na4NpO5", "space_group": "I4/m", "share_of_atoms": 0.476, "formation_energy_eV_per_atom": -2.414, "structure_is_from": "the Materials Project"}], "energy_above_that_mixture_meV_per_atom": -28}, "measured": ["Measured: formation enthalpy -1763.8 kJ/mol (α, 298.15 K)."], "notes_on_the_results": {"notes": ["Through its 7 O, Na shares faces with 2 Na, edges with 3 Na and 4 Np, and corners with 6 Na and 2 Np. Through its 6 O, Np shares edges with 8 Na and 2 Np, and corners with 4 Na.", "Learned potentials relaxed some other structures of this formula and put them higher, and DFT didn't calculate them. The nearest is in space group I4/mmm, and is estimated to lie about 75 meV per atom higher.", "The relaxed crystal is itself among the listed phases, one built by analogy with a form of Na₂UO₄.", "Occupations of the f shells' natural orbitals, out of 1 for each spin, with U = 1 eV on Np: Np, majority 1.00, 0.53, 0.31, 0.25, 0.15, 0.14, 0.09 and minority 0.45, 0.24, 0.20, 0.15, 0.11, 0.09, 0.01. These 5f orbitals are found without spin–orbit coupling, which would mix them, so the real states are combinations of them.", "The electrons with a U may settle in several states, and this is the lowest that a search found in this cell."]}, "run_times": {"relaxation_and_ground_state": ["The learned potential PET-OMat, first guess at the structure, which DFT may not use (14 atoms): 10 s on 4 vCPUs (AMD EPYC).", "r²SCAN+U single point, 17 runs: from 17 s (14 atoms, 30 k-points, light settings) to 72 s (28 atoms, 18 k-points, spin-polarised, light settings) on 4 vCPUs, summing to 10 min.", "r²SCAN+U single point, 4 runs (spin-polarised): from 13 s (14 atoms, 210 k-points) to 39 s (28 atoms, 96 k-points) on 16 vCPUs, summing to 99 s.", "r²SCAN+U search for the lowest filling of the orbitals, 2 runs (spin-polarised, light settings): 16 s (14 atoms, 18 k-points) and 19 s (28 atoms, 8 k-points) on 4 vCPUs.", "r²SCAN+U relaxation (14 atoms, 60 k-points, spin-polarised, 7 steps): 70 s on 16 vCPUs (Intel Xeon).", "r²SCAN+U single point with band energies, 3 runs (28 atoms, spin-polarised): from 13 s (18 k-points, bands at 13 k-points) to 63 s (96 k-points, bands at 54 k-points) on 16 vCPUs, summing to 93 s.", "r²SCAN+U+SOC single point with band energies, 2 runs (28 atoms, 18 k-points): 5.1 min (bands at 13 k-points) and 27 min (with a search for the band edges over many further k-points) on 16 vCPUs (Intel Xeon).", "Together these used 10 vCPU-hours."]}}